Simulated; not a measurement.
{"material": "amorphous SiO₂/largely crystalline HfO₂ with an oxide layer of 75% La and 25% Ga", "family": "dipole layers between amorphous silica and largely crystalline hafnia", "design": {"dopant": "La", "codopant": "Ga", "share": 25}, "added_cations_1e14_per_cm2": {"Ga": 1.81, "La": 5.44}, "method": "Learned potentials made this structure. NEP89 quenched the two films, and PET-MAD relaxed them, and then, with every mass set to 25 u, melted the middle of the stack at 5000 K, held it at 3200 K for 4.5 ps, cooled it to 1400 K in 9 ps and then to 100 K, and relaxed it. r²SCAN at 500 eV (PAW, Γ point, dipole correction) then relaxed it for up to 12 steps, towards 0.12 eV/Å. Atoms tagged 0 stayed where the potentials put them, and those tagged 2 moved as one body. The undoped stacks' and crystalline oxides' values were calculated beforehand in the DFT code, with the same PAW files. A threshold shift is the vacuum step of a blank, which is the same stack with a layer of HfO₂, less this stack's.", "check_against_measurements": "This method missed its check: for six elements, differences between mean shifts were 0.32 V off, where 0.25 was allowed and predicting no change gives 0.44. That supports a large change's direction, and not its size. The other quantities are unchecked. No measured shift was compared for Ga.", "limits": "There is no silicon channel, gate metal or fixed charge, and the layer was put at the interface by hand. The potentials have no explicit long-range electrostatics. PET-MAD's energies favour large dipoles more than r²SCAN's do, so it probably exaggerates differences between layers. The slab's free faces can set its gap. The melt's height is fixed by an assumed volume for each oxide, which the added thickness mostly repeats.", "note": "This is one small glass. Its step scatters from glass to glass by 0.6 to 1.2 V, depending on the layer, so only the mean of many is a prediction. A state's shares are as the DFT code divides it among the atoms, and another division would give other shares.", "zero_of_the_shifts": "The blank only adds HfO₂ to HfO₂, which should shift nothing, yet its vacuum step lies 0.26 ± 0.05 V from that of the stack with no layer, for an unknown cause. So the zero of these shifts is unsure by about that much, and those from the blank were mostly more negative than the measured ones.", "threshold_shift_of_all_cells_V": {"mean": -0.557, "standard_error": 0.062, "cells": 128, "mean_from_the_stack_with_no_layer": -0.292}, "r2SCAN": {"vacuum_step_hafnia_less_silica_eV": 0.207, "slab_gap_eV": 4.288, "highest_filled_state_shares": {"Si": 0.0, "O": 0.96, "Hf": 0.04, "La": 0.0, "Ga": 0.0}, "lowest_empty_state_shares": {"Si": 0.01, "O": 0.41, "Hf": 0.45, "La": 0.12, "Ga": 0.01}, "threshold_shift_V": -0.604, "largest_force_left_eV_per_angstrom": 0.094, "dopants": {"Ga": {"effective_coordination_number": 3.96, "oxygen_bond_angstrom": 1.838, "share_of_its_oxygens_on_Si": 0.0, "share_of_its_oxygens_on_Hf": 1.0}, "La": {"effective_coordination_number": 5.17, "oxygen_bond_angstrom": 2.425, "share_of_its_oxygens_on_Si": 0.57, "share_of_its_oxygens_on_Hf": 0.46}}, "Si_O_Si_bridges": 41, "oxygens_on_one_Si": 14, "O_O_bonds": 0}, "structure_from_the_learned_potentials": {"cell_angstrom": [10.5, 10.5, 30.0], "elements": "Si O O Si Si Si Si O O Si Si O Si O O O O O O Si O O Si O O O O Si O Si O Si O O O O O O Si O O O Si O Si O Si Si O Si O Si Si O O Si O O O O O O O Si O Si O O O O O O O O O O Hf O O O O O O Hf Hf O Hf Hf Hf Hf O Hf O O Hf Hf Hf O O O O O O Hf Hf O O O O O O O Hf O O Hf O O O O O Hf O Hf O O O O O O O Hf O Hf O Hf Hf O O O Hf O Hf Hf O O La O O O Ga La La O O O O La La O La O Ga O", "tags": "11100111110010101000110110011010100010101011100001110010100110110111010111121121121111111211121121112122112111212211122121112212122112112111221111111111111111111111", "positions_angstrom": [[1.377, 7.406, 17.26], [4.319, 4.205, 10.605], [2.992, 2.9, 12.691], [3.596, 3.694, 6.506], [5.059, 10.08, 8.326], [7.493, 2.274, 11.972], [2.132, 6.87, 11.706], [8.035, 1.014, 11.119], [1.243, 1.21, 11.732], [3.095, 9.85, 13.686], [6.963, 6.134, 8.094], [6.933, 4.547, 8.384], [9.087, 10.343, 10.864], [4.485, 0.013, 5.116], [5.865, 5.505, 12.417], [4.47, 0.942, 7.63], [3.256, 5.85, 12.413], [0.477, 1.61, 7.773], [4.698, 9.013, 7.178], [1.615, 8.083, 6.965], [2.86, 8.299, 11.349], [10.073, 5.686, 9.261], [4.222, 6.594, 6.459], [0.34, 4.331, 11.475], [7.59, 3.478, 10.737], [10.227, 4.294, 7.115], [6.672, 10.283, 8.493], [4.37, 8.297, 10.705], [1.462, 9.689, 13.477], [5.058, 1.201, 6.113], [8.459, 2.924, 13.063], [3.952, 9.093, 5.715], [10.094, 0.096, 9.634], [4.401, 7.62, 5.178], [2.312, 8.982, 5.756], [0.42, 6.954, 6.893], [0.894, 6.803, 12.722], [8.428, 6.353, 7.391], [4.24, 3.054, 9.501], [5.656, 6.439, 7.202], [3.596, 0.429, 12.512], [4.059, 3.789, 8.054], [2.809, 1.64, 11.7], [3.273, 1.912, 10.165], [7.083, 3.184, 9.219], [4.502, 2.638, 5.662], [7.608, 0.792, 7.594], [0.862, 3.185, 7.59], [8.03, 2.126, 8.465], [7.282, 7.892, 10.889], [9.421, 5.703, 17.588], [0.799, 4.912, 10.051], [9.959, 5.845, 7.632], [2.048, 3.235, 6.49], [8.295, 9.031, 10.408], [10.395, 0.1, 8.027], [7.062, 6.931, 9.56], [1.39, 3.783, 9.017], [3.802, 5.15, 5.858], [4.345, 9.51, 9.64], [6.012, 2.044, 12.483], [8.996, 0.065, 7.165], [9.929, 9.867, 15.58], [4.597, 5.516, 11.453], [0.916, 9.347, 7.766], [0.554, 0.489, 13.016], [5.703, 2.384, 9.406], [5.833, 8.5, 11.463], [6.688, 1.162, 6.278], [1.826, 6.147, 10.283], [2.917, 7.122, 7.374], [7.963, 7.311, 12.242], [6.471, 3.924, 20.566], [1.538, 3.58, 20.211], [9.238, 7.608, 21.088], [6.85, 0.356, 24.884], [10.115, 1.379, 16.163], [2.561, 8.439, 17.839], [8.78, 6.132, 23.244], [1.63, 0.975, 20.531], [5.434, 0.711, 16.172], [10.044, 4.092, 22.503], [3.2, 0.123, 15.116], [1.148, 9.934, 19.045], [0.247, 4.269, 18.447], [4.529, 6.72, 10.322], [5.76, 5.801, 20.326], [6.414, 2.004, 17.337], [0.28, 2.436, 21.459], [5.377, 5.932, 23.754], [10.323, 5.684, 19.945], [5.663, 2.423, 21.951], [7.566, 8.533, 15.111], [3.69, 9.523, 23.712], [5.85, 10.069, 20.23], [10.417, 6.02, 21.96], [7.716, 7.71, 22.538], [6.536, 5.993, 16.359], [5.514, 9.491, 18.319], [0.404, 1.57, 14.222], [6.762, 4.933, 24.728], [4.745, 6.88, 18.74], [0.482, 7.633, 23.008], [5.61, 9.974, 23.694], [2.963, 7.085, 19.761], [6.64, 8.424, 20.927], [7.524, 2.798, 22.794], [6.488, 6.082, 22.109], [6.72, 1.402, 19.522], [3.936, 7.321, 21.486], [2.102, 2.595, 22.629], [1.576, 8.335, 20.452], [2.854, 0.667, 22.456], [6.175, 8.003, 23.864], [1.982, 3.454, 17.729], [9.139, 7.186, 19.026], [3.764, 5.097, 20.033], [6.495, 0.388, 22.077], [4.736, 4.219, 22.731], [8.173, 0.944, 16.767], [3.623, 6.664, 24.256], [2.981, 4.153, 21.702], [7.541, 3.61, 17.995], [8.113, 4.659, 16.236], [8.658, 9.389, 23.155], [10.002, 0.924, 22.599], [1.798, 6.05, 18.146], [9.014, 2.519, 24.833], [9.596, 2.941, 19.821], [1.95, 5.758, 22.221], [4.57, 1.41, 23.28], [4.069, 9.872, 16.835], [0.576, 0.861, 17.735], [8.292, 1.048, 23.714], [0.147, 8.195, 18.007], [10.304, 9.372, 21.924], [8.416, 4.175, 23.929], [9.953, 9.954, 20.054], [4.024, 2.486, 20.758], [9.893, 3.373, 16.616], [2.573, 7.791, 23.012], [1.568, 9.722, 22.76], [6.238, 7.601, 17.571], [2.898, 2.215, 19.064], [4.104, 10.277, 21.064], [4.586, 2.797, 17.978], [4.792, 2.25, 14.308], [3.38, 4.156, 15.054], [8.035, 8.534, 17.857], [8.924, 5.541, 14.574], [8.274, 9.628, 16.378], [3.875, 4.83, 17.086], [1.579, 4.334, 13.731], [4.842, 8.109, 16.201], [1.213, 7.086, 15.721], [3.065, 0.383, 18.33], [4.007, 8.564, 13.655], [8.64, 5.059, 12.263], [9.954, 7.929, 14.259], [7.245, 6.384, 19.123], [5.892, 7.391, 14.069], [6.566, 3.253, 15.717], [7.775, 2.981, 19.679], [9.791, 10.154, 12.354]]}, "structure_after_r2SCAN": {"cell_angstrom": [10.5, 10.5, 30.0], "elements": "Si O O Si Si Si Si O O Si Si O Si O O O O O O Si O O Si O O O O Si O Si O Si O O O O O O Si O O O Si O Si O Si Si O Si O Si Si O O Si O O O O O O O Si O Si O O O O O O O O O O Hf O O O O O O Hf Hf O Hf Hf Hf Hf O Hf O O Hf Hf Hf O O O O O O Hf Hf O O O O O O O Hf O O Hf O O O O O Hf O Hf O O O O O O O Hf O Hf O Hf Hf O O O Hf O Hf Hf O O La O O O Ga La La O O O O La La O La O Ga O", "tags": "11100111110010101000110110011010100010101011100001110010100110110111010111121121121111111211121121112122112111212211122121112212122112112111221111111111111111111111", "positions_angstrom": [[1.7, 7.596, 17.037], [4.379, 4.272, 10.582], [2.964, 2.951, 12.656], [3.596, 3.694, 6.506], [5.059, 10.08, 8.326], [7.574, 2.33, 11.944], [2.125, 6.924, 11.592], [8.096, 1.039, 11.125], [1.279, 1.207, 11.601], [3.212, 9.94, 13.569], [6.963, 6.134, 8.094], [6.933, 4.547, 8.384], [9.129, 10.362, 10.855], [4.485, 0.013, 5.116], [5.846, 5.568, 12.44], [4.47, 0.942, 7.63], [3.218, 5.912, 12.344], [0.477, 1.61, 7.773], [4.698, 9.013, 7.178], [1.615, 8.083, 6.965], [2.831, 8.36, 11.265], [10.071, 5.68, 9.265], [4.222, 6.594, 6.459], [0.436, 4.382, 11.467], [7.662, 3.508, 10.698], [10.227, 4.294, 7.115], [6.672, 10.283, 8.493], [4.378, 8.367, 10.718], [1.574, 9.768, 13.417], [5.058, 1.201, 6.113], [8.536, 3.002, 13.02], [3.952, 9.093, 5.715], [10.128, 0.107, 9.627], [4.401, 7.62, 5.178], [2.312, 8.982, 5.756], [0.42, 6.954, 6.893], [0.846, 6.904, 12.55], [8.428, 6.353, 7.391], [4.275, 3.102, 9.502], [5.656, 6.439, 7.202], [3.664, 0.501, 12.379], [4.059, 3.789, 8.054], [2.817, 1.71, 11.64], [3.276, 1.99, 10.115], [7.098, 3.191, 9.214], [4.502, 2.638, 5.662], [7.608, 0.792, 7.594], [0.862, 3.185, 7.59], [8.03, 2.126, 8.465], [7.305, 7.937, 10.847], [9.726, 5.867, 17.354], [0.843, 4.937, 10.022], [9.959, 5.845, 7.632], [2.048, 3.235, 6.49], [8.342, 9.054, 10.374], [10.395, 0.1, 8.027], [7.081, 6.941, 9.55], [1.39, 3.783, 9.017], [3.802, 5.15, 5.858], [4.334, 9.561, 9.639], [6.08, 2.11, 12.4], [8.996, 0.065, 7.165], [10.074, 10.038, 15.359], [4.597, 5.58, 11.452], [0.916, 9.347, 7.766], [0.636, 0.532, 12.924], [5.721, 2.403, 9.416], [5.879, 8.586, 11.405], [6.688, 1.162, 6.278], [1.866, 6.186, 10.166], [2.917, 7.122, 7.374], [7.965, 7.36, 12.213], [6.833, 4.208, 20.307], [1.926, 3.813, 19.969], [9.651, 7.832, 20.833], [7.267, 0.581, 24.621], [10.349, 1.548, 15.992], [2.861, 8.658, 17.593], [9.197, 6.357, 22.981], [2.031, 1.203, 20.276], [5.682, 0.921, 15.938], [10.461, 4.317, 22.24], [3.395, 0.232, 14.976], [1.525, 10.138, 18.808], [0.615, 4.468, 18.213], [4.558, 6.794, 10.336], [6.103, 6.129, 20.121], [6.68, 2.18, 17.143], [0.686, 2.662, 21.214], [5.795, 6.158, 23.49], [10.718, 5.886, 19.701], [6.078, 2.647, 21.646], [7.648, 8.568, 15.344], [4.108, 9.749, 23.449], [6.264, 10.264, 19.98], [10.832, 6.242, 21.712], [8.134, 7.936, 22.275], [6.754, 6.103, 16.173], [5.932, 9.767, 18.028], [0.554, 1.695, 14.054], [7.18, 5.159, 24.465], [5.094, 7.204, 18.523], [0.9, 7.858, 22.745], [6.027, 10.2, 23.43], [3.324, 7.264, 19.514], [7.011, 8.582, 20.654], [7.941, 3.024, 22.531], [6.945, 6.288, 21.873], [7.032, 1.67, 19.377], [4.393, 7.45, 21.221], [2.519, 2.82, 22.366], [1.994, 8.555, 20.239], [3.272, 0.892, 22.193], [6.593, 8.228, 23.601], [2.315, 3.637, 17.487], [9.473, 7.342, 18.812], [4.163, 5.296, 19.736], [6.913, 0.613, 21.814], [5.153, 4.444, 22.468], [8.444, 1.146, 16.662], [4.041, 6.889, 23.993], [3.4, 4.372, 21.448], [7.907, 3.745, 17.766], [8.364, 4.803, 16.058], [9.076, 9.615, 22.892], [10.42, 1.149, 22.336], [2.171, 6.252, 17.901], [9.432, 2.744, 24.57], [9.972, 3.159, 19.571], [2.368, 5.983, 21.958], [4.988, 1.635, 23.017], [4.378, 10.033, 16.647], [0.917, 1.004, 17.469], [8.709, 1.273, 23.451], [0.47, 8.361, 17.797], [10.725, 9.6, 21.682], [8.834, 4.4, 23.666], [10.357, 10.221, 19.837], [4.394, 2.692, 20.52], [10.247, 3.559, 16.326], [2.991, 8.016, 22.748], [1.986, 9.947, 22.497], [6.64, 7.833, 17.289], [3.242, 2.426, 18.833], [4.521, 10.467, 20.794], [4.909, 3.003, 17.776], [4.878, 2.421, 14.206], [3.595, 4.405, 14.908], [8.392, 8.8, 17.842], [9.21, 5.641, 14.396], [8.536, 9.837, 16.33], [4.314, 5.063, 16.892], [1.631, 4.438, 13.804], [5.042, 8.222, 16.038], [1.474, 7.246, 15.509], [3.414, 0.58, 18.113], [4.105, 8.639, 13.489], [8.767, 5.129, 12.151], [10.123, 8.006, 14.207], [7.569, 6.572, 18.833], [6.009, 7.505, 13.965], [6.768, 3.442, 15.559], [8.143, 3.229, 19.474], [9.858, 10.168, 12.332]]}, "run_times": ["melt and quench of 2 cells with the learned potential PET-MAD, 64 runs (164 atoms): 2,234 to 7,259 s each on 4 vCPUs (AMD EPYC, Intel Xeon).", "r²SCAN relaxation, 128 runs (164 atoms): 120 to 1,363 s each on 16 vCPUs (AMD EPYC, Intel Xeon).", "HSE06 single point, 4 runs (164 atoms): 431 to 812 s each on 16 vCPUs (AMD EPYC, Intel Xeon)."]}